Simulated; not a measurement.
{"material": "amorphous SiO₂/largely crystalline HfO₂ with an oxide layer of 50% Lu and 50% Pm", "family": "dipole layers between amorphous silica and largely crystalline hafnia", "design": {"dopant": "Lu", "codopant": "Pm", "share": 50}, "added_cations_1e14_per_cm2": {"Lu": 3.63, "Pm": 3.63}, "method": "Learned potentials made this structure. NEP89 quenched the two films, and PET-MAD relaxed them, and then, with every mass set to 25 u, melted the middle of the stack at 5000 K, held it at 3200 K for 4.5 ps, cooled it to 1400 K in 9 ps and then to 100 K, and relaxed it. r²SCAN in our DFT code at 500 eV (PAW, Γ point, dipole correction) then relaxed it for up to 12 steps, towards 0.12 eV/Å. Atoms tagged 0 stayed where the potentials put them, and those tagged 2 moved as one body. The undoped stacks' and crystalline oxides' values were calculated beforehand in our DFT code, with the same PAW files. A threshold shift is the vacuum step of a blank, which is the same stack with a layer of HfO₂, less this stack's. The learned potential is poor for open 4f shells, so it melted La in place of Pm, and only the DFT relaxation tells the two apart. There Pm is trivalent, with its 4f electrons held in the core, so their levels are left out of the gap.", "check_against_measurements": "This method missed its check: for six elements, differences between mean shifts were 0.32 V off, where 0.25 was allowed and predicting no change gives 0.44. That supports a large change's direction, and not its size. The other quantities are unchecked. No measured shift was compared for Lu. No measured shift was compared for Pm.", "limits": "There is no silicon channel, gate metal or fixed charge, and the layer was put at the interface by hand. The potentials have no explicit long-range electrostatics. PET-MAD's energies favour large dipoles more than r²SCAN's do, so it probably exaggerates differences between layers. The slab's free faces can set its gap. The melt's height is fixed by an assumed volume for each oxide, which the added thickness mostly repeats.", "note": "This is one small glass. Its step scatters from glass to glass by 0.6 to 1.2 V, depending on the layer, so only the mean of many is a prediction. A state's shares are as our DFT code divides it among the atoms, and another division would give other shares.", "caution": "Some of these results are doubtful; see the notes after them.", "zero_of_the_shifts": "The blank only adds HfO₂ to HfO₂, which should shift nothing, yet its vacuum step lies 0.26 ± 0.05 V from that of the stack with no layer, for an unknown cause. So the zero of these shifts is unsure by about that much, and those from the blank were mostly more negative than the measured ones.", "threshold_shift_of_all_cells_V": {"mean": -0.48, "standard_error": 0.073, "cells": 127, "mean_from_the_stack_with_no_layer": -0.215}, "r2SCAN": {"vacuum_step_hafnia_less_silica_eV": -0.918, "slab_gap_eV": 4.158, "highest_filled_state_shares": {"O": 0.95, "Si": 0.0, "Hf": 0.05, "Lu": 0.0, "Pm": 0.0}, "lowest_empty_state_shares": {"O": 0.62, "Si": 0.06, "Hf": 0.04, "Lu": 0.16, "Pm": 0.13}, "threshold_shift_V": -0.08, "largest_force_left_eV_per_angstrom": 0.115, "dopants": {"Lu": {"effective_coordination_number": 4.9, "oxygen_bond_angstrom": 2.175, "share_of_its_oxygens_on_Si": 0.71, "share_of_its_oxygens_on_Hf": 0.29}, "Pm": {"effective_coordination_number": 5.02, "oxygen_bond_angstrom": 2.326, "share_of_its_oxygens_on_Si": 0.29, "share_of_its_oxygens_on_Hf": 0.71}}, "Si_O_Si_bridges": 41, "oxygens_on_one_Si": 14, "O_O_bonds": 0}, "structure_from_the_learned_potentials": {"cell_angstrom": [10.5, 10.5, 29.0], "elements": "O O Si Si Si Si O Si O O O Si O O O O O O O O Si Si Si Si O O O O O O O Si O O O O O O Si O Si O O O Si Si Si Si O O Si Si Si O O O Si O O O O O O Si Si Si O O O O O O Hf O O O Hf O Hf O O Hf Hf O Hf O O O O Hf O Hf Hf O O O O O O O O O O O O O O O O Hf O O Hf Hf O Hf O O O O Hf Hf Hf O Hf Hf Hf Hf O O O O O O Hf O O O O Hf Hf O O Hf O Lu Pm Pm O O O O O Pm O O Lu Lu Pm Lu O O O O", "tags": "01000011111001110101001001000010001001101101101111101111101100010011000011211122222122212221112211222121211111121222211212121221121122211211212111111111111111111111", "positions_angstrom": [[1.488, 1.186, 6.873], [3.661, 1.349, 9.925], [5.208, 3.607, 6.217], [2.001, 6.512, 8.438], [0.108, 1.765, 7.567], [2.524, 10.424, 6.647], [2.65, 9.122, 11.782], [8.986, 1.434, 12.961], [5.644, 5.378, 12.407], [5.596, 0.746, 15.03], [7.568, 1.725, 13.682], [10.142, 4.735, 7.867], [2.964, 9.984, 8.166], [9.596, 8.957, 10.418], [4.448, 9.271, 9.936], [10.075, 1.994, 14.002], [0.076, 7.246, 5.073], [9.718, 9.6, 16.042], [6.92, 10.474, 6.085], [5.36, 9.032, 16.476], [5.449, 0.636, 6.419], [6.545, 5.991, 6.358], [4.253, 5.524, 11.507], [3.738, 6.014, 6.082], [5.057, 3.62, 7.833], [6.844, 4.434, 9.968], [7.717, 6.801, 5.603], [5.443, 2.107, 5.74], [2.614, 6.814, 5.249], [1.752, 9.341, 5.715], [2.377, 7.292, 9.806], [5.653, 4.68, 8.896], [9.348, 0.839, 7.058], [1.266, 7.563, 7.442], [8.231, 6.905, 9.593], [9.539, 5.99, 7.047], [3.376, 6.123, 7.667], [6.96, 9.153, 14.269], [8.776, 5.598, 13.012], [9.103, 8.836, 6.188], [5.551, 9.569, 14.984], [0.175, 1.805, 9.188], [10.342, 3.314, 7.087], [9.181, 2.056, 11.467], [6.069, 4.697, 13.828], [9.23, 7.217, 6.002], [5.929, 1.638, 13.688], [8.213, 5.321, 10.007], [4.441, 5.022, 9.973], [9.174, 4.43, 9.086], [0.16, 1.842, 10.788], [4.172, 0.146, 9.044], [3.379, 8.277, 10.645], [8.782, 5.101, 11.492], [0.639, 0.328, 11.29], [9.051, 10.302, 12.732], [10.224, 9.554, 11.775], [7.96, 9.428, 8.282], [1.217, 2.791, 11.547], [7.015, 8.858, 10.82], [6.523, 4.466, 5.791], [3.907, 4.44, 5.654], [3.986, 0.092, 5.9], [8.139, 8.569, 9.722], [1.427, 7.761, 5.825], [8.323, 10.082, 6.856], [5.807, 5.716, 15.031], [2.996, 5.009, 12.329], [5.176, 6.732, 5.892], [1.083, 5.178, 8.478], [6.45, 5.825, 8.009], [5.37, 0.556, 8.039], [7.529, 1.488, 19.85], [0.663, 9.184, 18.466], [7.539, 4.271, 22.104], [8.763, 7.096, 15.949], [6.004, 9.571, 18.322], [0.797, 3.677, 18.689], [7.54, 8.052, 23.483], [0.544, 6.805, 21.902], [4.04, 4.276, 22.114], [5.79, 5.387, 22.388], [4.038, 8.055, 23.489], [9.148, 0.387, 20.28], [5.79, 0.143, 22.396], [0.54, 4.276, 22.114], [9.289, 1.506, 23.876], [6.435, 3.756, 16.863], [2.288, 1.51, 23.883], [4.039, 2.806, 23.507], [5.79, 1.508, 23.874], [0.85, 7.375, 19.812], [7.601, 7.031, 19.806], [9.068, 4.35, 16.543], [2.29, 9.203, 23.92], [2.289, 3.955, 23.927], [4.256, 5.701, 18.123], [7.167, 0.673, 17.996], [9.286, 3.951, 23.925], [0.542, 9.53, 22.104], [4.032, 1.557, 21.92], [5.717, 8.046, 19.669], [2.288, 6.76, 23.867], [2.394, 0.603, 20.234], [7.538, 1.553, 21.918], [5.467, 3.195, 13.937], [7.743, 4.611, 13.912], [5.806, 5.537, 20.271], [7.457, 5.698, 18.24], [5.607, 4.218, 18.612], [9.399, 7.955, 19.79], [4.028, 6.806, 21.903], [9.554, 8.281, 17.497], [0.541, 8.053, 23.488], [5.792, 9.199, 23.915], [2.29, 0.149, 22.401], [7.54, 9.526, 22.097], [2.758, 8.164, 19.264], [1.995, 0.791, 17.109], [4.038, 9.53, 22.104], [1.045, 1.513, 15.508], [0.539, 2.806, 23.508], [4.139, 1.445, 19.73], [9.291, 6.756, 23.856], [2.514, 9.443, 17.611], [9.29, 5.386, 22.388], [2.289, 5.393, 22.392], [4.094, 6.777, 19.824], [5.835, 0.226, 20.244], [5.793, 3.952, 23.926], [4.19, 10.496, 18.303], [5.885, 2.752, 19.914], [5.788, 6.759, 23.854], [0.541, 1.558, 21.921], [7.539, 2.804, 23.504], [0.267, 6.428, 18.098], [8.603, 2.872, 18.921], [9.288, 9.196, 23.913], [9.116, 5.472, 20.277], [7.517, 5.53, 16.224], [9.291, 0.143, 22.397], [8.054, 7.046, 13.054], [7.538, 6.799, 21.9], [9.554, 4.585, 18.543], [0.284, 8.558, 12.925], [9.017, 8.574, 14.369], [3.053, 1.038, 12.025], [8.065, 2.078, 16.326], [10.254, 5.48, 13.589], [7.67, 8.402, 18.113], [2.258, 5.819, 20.221], [1.826, 3.329, 15.166], [4.508, 8.936, 13.899], [2.335, 4.572, 17.404], [3.798, 3.085, 18.514], [2.27, 8.339, 16.035], [6.195, 8.05, 12.511], [1.28, 4.132, 13.225], [0.438, 1.317, 19.168], [2.292, 8.794, 13.984], [10.128, 1.743, 16.884], [5.296, 1.002, 12.41], [4.355, 7.19, 11.443], [1.991, 0.32, 14.147]]}, "structure_after_r2SCAN": {"cell_angstrom": [10.5, 10.5, 29.0], "elements": "O O Si Si Si Si O Si O O O Si O O O O O O O O Si Si Si Si O O O O O O O Si O O O O O O Si O Si O O O Si Si Si Si O O Si Si Si O O O Si O O O O O O Si Si Si O O O O O O Hf O O O Hf O Hf O O Hf Hf O Hf O O O O Hf O Hf Hf O O O O O O O O O O O O O O O O Hf O O Hf Hf O Hf O O O O Hf Hf Hf O Hf Hf Hf Hf O O O O O O Hf O O O O Hf Hf O O Hf O Lu Pm Pm O O O O O Pm O O Lu Lu Pm Lu O O O O", "tags": "01000011111001110101001001000010001001101101101111101111101100010011000011211122222122212221112211222121211111121222211212121221121122211211212111111111111111111111", "positions_angstrom": [[1.488, 1.186, 6.873], [3.645, 1.363, 9.875], [5.208, 3.607, 6.217], [2.001, 6.512, 8.438], [0.108, 1.765, 7.567], [2.524, 10.424, 6.647], [2.701, 9.203, 11.742], [9.037, 1.646, 12.932], [5.798, 5.491, 12.346], [5.609, 0.949, 14.927], [7.604, 1.943, 13.633], [10.142, 4.735, 7.867], [2.964, 9.984, 8.166], [9.572, 9.05, 10.393], [4.483, 9.261, 9.9], [10.095, 2.202, 14.02], [0.076, 7.246, 5.073], [10.242, 9.884, 15.759], [6.92, 10.474, 6.085], [5.495, 9.254, 16.384], [5.449, 0.636, 6.419], [6.545, 5.991, 6.358], [4.343, 5.556, 11.521], [3.738, 6.014, 6.082], [5.057, 3.62, 7.833], [6.856, 4.441, 9.958], [7.717, 6.801, 5.603], [5.443, 2.107, 5.74], [2.614, 6.814, 5.249], [1.752, 9.341, 5.715], [2.39, 7.303, 9.805], [5.653, 4.68, 8.896], [9.348, 0.839, 7.058], [1.266, 7.563, 7.442], [8.252, 6.935, 9.553], [9.539, 5.99, 7.047], [3.376, 6.123, 7.667], [7.026, 9.336, 14.184], [8.95, 5.744, 12.952], [9.103, 8.836, 6.188], [5.62, 9.788, 14.878], [0.214, 1.876, 9.174], [10.342, 3.314, 7.087], [9.328, 2.264, 11.456], [6.251, 4.946, 13.822], [9.23, 7.217, 6.002], [5.948, 1.956, 13.683], [8.212, 5.356, 9.986], [4.463, 5.05, 9.983], [9.174, 4.446, 9.083], [0.279, 1.935, 10.766], [4.172, 0.146, 9.044], [3.403, 8.298, 10.634], [8.807, 5.194, 11.464], [0.709, 0.402, 11.211], [9.107, 10.519, 12.657], [10.239, 9.692, 11.702], [7.96, 9.428, 8.282], [1.41, 2.796, 11.529], [7.006, 8.819, 10.842], [6.523, 4.466, 5.791], [3.907, 4.44, 5.654], [3.986, 0.092, 5.9], [8.125, 8.586, 9.725], [1.427, 7.761, 5.825], [8.323, 10.082, 6.856], [6.068, 6.171, 14.837], [3.158, 4.993, 12.412], [5.176, 6.732, 5.892], [1.083, 5.178, 8.478], [6.45, 5.825, 8.009], [5.37, 0.556, 8.039], [7.821, 1.848, 19.632], [0.976, 9.559, 18.375], [7.847, 4.617, 21.912], [9.068, 7.437, 15.864], [6.317, 9.916, 18.127], [1.056, 3.921, 18.512], [7.848, 8.398, 23.291], [0.853, 7.151, 21.709], [4.348, 4.622, 21.921], [6.098, 5.733, 22.195], [4.346, 8.4, 23.296], [9.444, 0.773, 20.075], [6.098, 0.489, 22.203], [0.848, 4.621, 21.921], [9.598, 1.852, 23.684], [6.704, 4.162, 16.667], [2.597, 1.856, 23.691], [4.348, 3.152, 23.315], [6.098, 1.854, 23.681], [1.149, 7.693, 19.658], [7.909, 7.406, 19.621], [9.341, 4.689, 16.363], [2.598, 9.549, 23.728], [2.598, 4.301, 23.734], [4.483, 5.917, 17.953], [7.394, 1.089, 17.755], [9.594, 4.297, 23.733], [0.851, 9.875, 21.911], [4.34, 1.903, 21.728], [6.009, 8.356, 19.422], [2.596, 7.106, 23.674], [2.695, 0.921, 20.044], [7.846, 1.899, 21.726], [5.609, 3.501, 14.128], [7.92, 4.782, 13.901], [6.107, 5.871, 20.08], [7.743, 6.085, 18.063], [5.932, 4.541, 18.461], [9.701, 8.32, 19.619], [4.336, 7.151, 21.71], [9.936, 8.649, 17.35], [0.85, 8.399, 23.296], [6.1, 9.545, 23.723], [2.598, 0.495, 22.209], [7.848, 9.872, 21.905], [3.064, 8.483, 19.132], [2.211, 1.119, 17.069], [4.346, 9.876, 21.911], [1.085, 1.547, 15.508], [0.848, 3.152, 23.316], [4.456, 1.753, 19.564], [9.599, 7.102, 23.663], [2.844, 9.779, 17.536], [9.598, 5.732, 22.195], [2.597, 5.739, 22.2], [4.382, 7.061, 19.618], [6.166, 0.542, 20.046], [6.101, 4.298, 23.734], [4.506, 10.848, 18.127], [6.148, 3.081, 19.782], [6.096, 7.104, 23.662], [0.85, 1.904, 21.728], [7.848, 3.15, 23.312], [0.524, 6.799, 17.922], [8.722, 3.343, 18.71], [9.596, 9.542, 23.721], [9.45, 5.836, 20.082], [7.8, 5.901, 16.072], [9.599, 0.489, 22.204], [8.254, 7.198, 13.055], [7.846, 7.145, 21.707], [9.874, 4.932, 18.351], [0.313, 8.72, 12.856], [9.111, 8.852, 14.282], [3.109, 1.057, 11.953], [8.301, 2.537, 16.188], [10.443, 5.578, 13.463], [8.029, 8.837, 17.914], [2.549, 6.141, 20.058], [1.911, 3.423, 15.202], [4.564, 9.148, 13.807], [2.69, 4.558, 17.206], [4.151, 3.318, 18.288], [2.522, 8.65, 16.002], [6.241, 8.014, 12.581], [1.394, 4.128, 13.241], [0.752, 1.609, 19.052], [2.318, 8.977, 13.958], [10.223, 1.88, 16.912], [5.221, 1.562, 12.362], [4.355, 7.219, 11.467], [2.075, 0.513, 14.031]]}, "notes_on_the_results": {"known_limit": "Where our DFT code holds a lanthanide's 4f shell in the core, it uses pslibrary's PAW files with an added f projector. That projector was set by agreement with VASP, so a repeat in VASP isn't wholly independent. "}, "run_times": ["melt and quench of 2 cells with the learned potential PET-MAD, 64 runs (164 atoms): 2,799 to 5,466 s each on 4 vCPUs (AMD EPYC, Intel Xeon).", "r²SCAN relaxation in our DFT code, 128 runs (164 atoms): 192 to 1,588 s each on 16 vCPUs (AMD EPYC, Intel Xeon).", "HSE06 single point in our DFT code, 4 runs (164 atoms): 889 to 1,066 s each on 16 vCPUs (Intel Xeon)."]}